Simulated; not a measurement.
{"formula": "Hf3Pd4Ge2Si2", "space_group": "Immm", "property": "Bader charges", "method": {"name": "r²SCAN, with Bader's analysis of the density", "program": "our DFT code", "known_error": "In our tests on over 100 crystals, our DFT code's and VASP's mean charges of an element differed by 0.01 e in the median, and by about 0.3 e at most, in perchlorates, where our DFT code's match a calculation with all the electrons."}, "notes": ["Sites are numbered by element in the order of the structure's list, and are given only where an element's atoms differ by 0.05 e or more.", "A Bader charge is not an oxidation state: in a salt it's usually smaller, and in an alloy it also counts how the atoms share the space.", "Our own script averages the atoms' charges, and gives any maximum of the density on a bond between two like atoms of a non-metal or metalloid to those atoms.", "Electrons between the atoms, as in an electride, count as an atom's unless the density has a maximum there.", "The values leave out spin–orbit coupling."], "values": {"mean_charges_e": {"Hf": 1.67, "Pd": -0.87, "Ge": -0.96, "Si": 0.19}, "charges_of_unlike_sites_e": {"Hf1": 1.59, "Hf2": 1.71}, "mean_basin_volumes_Å3": {"Hf": 14.4, "Pd": 17.5, "Ge": 19.7, "Si": 13.1}}, "structure": {"cell": {"a": 3.981, "b": 6.797, "c": 13.224}, "sites": [["Hf", "2a", 0, 0, 0], ["Hf", "4j", 0.5, 0, 0.3767], ["Pd", "8l", 0, 0.2967, 0.3219], ["Ge", "4h", 0, 0.1946, 0.5], ["Si", "4i", 0, 0, 0.2134]], "relaxed_in": "r²SCAN", "starting_structure": "a calculated one from the Open Quantum Materials Database"}, "ground_state": {"method": "r²SCAN", "program": "our DFT code", "energy_above_hull_meV_per_atom": 53, "magnetic_order": "none"}, "run_times": {"this_property": ["Our DFT code, r²SCAN single point with Bader charges (11 atoms, 540 k-points): 75 s on 4 vCPUs (Intel Xeon)."]}}